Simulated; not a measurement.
{"property": "core-level binding energies and their shifts (XPS)", "surface": "bare bixbyite In₂O₃(111)", "species": "Hf(NEtMe)4 (tetrakis(ethylmethylamido)hafnium), adsorbed whole. Its Hf is bonded to 1 O of the surface; 2 of its N are each bonded to 1 In of the surface.", "structure_from": "r²SCAN+rVV10 in our DFT code relaxed it, after a search with a learned potential. It's the lowest structure found in which the adsorbate stays whole, and its reactions, which may lead lower, weren't searched for. In that functional it lies at -3.17 eV from the clean slab and the free adsorbate.", "series": ["Core levels after adsorption of compounds of Hf on bare bixbyite In₂O₃(111), changing the ligands", "Core levels after adsorption of Hf(NEtMe)4 on bare oxides, changing the oxide", "Core levels after adsorption of Hf(NEtMe)4 on bixbyite In₂O₃(111), changing how the surface is ended"], "slab": "The slab was cut from the bulk crystal, with 3 trilayers, of which the lowest is held. Its back is bare and relaxed. Here its cell has 72 O, 48 In, Hf, 12 C, 4 N and 32 H in all, on 1.78 nm², which makes 0.56 of the added species per nm².", "definition": "A binding energy is the energy that takes one electron out of that atom's core shell, with the other electrons relaxed and the nuclei held, as in the main line of an X-ray photoelectron spectrum (XPS). It counts from the clean face's vacuum level, with the substrate's own lines held where they are on the clean face, as spectra are aligned in practice. A measured spectrum counts from the sample's Fermi level, and so lies several eV lower, so it's the distances between the lines here, the substrate's included, that compare with one. A shift is this line less the other, so that a positive one is a higher binding energy. Its initial-state part is the change in the depth of the shell's Kohn–Sham level without a hole, and its final-state part is the rest, which is negative where the hole is better screened. Satellites, multiplets and vibrations are left out.", "method": "Plane-wave PAW DFT in VASP 6.6.1, in r²SCAN, HSE06 and PBEsol, all on that one structure, with a cutoff of 450 eV, real-space projectors, Gaussian smearing of 0.05 eV, the Γ point, and the Coulomb kernel cut off across the vacuum. The PAW files are O, In_d, Hf_sv_GW, C, N_GW and H. Each energy is the difference of two self-consistent total energies, with and without the hole (ΔSCF). The hole is spherical and has no spin, and the rest of the core is frozen. The runs have no spin. The electron leaves the slab. Our own classical correction turns the thin slab, with a hole in every cell, into a thick solid with one hole. It treats the hole as a charge in a layered dielectric (after Komsa and Pasquarello, Phys. Rev. Lett. 110, 095505, 2013), whose permittivity is the slab's own answer to a field in r²SCAN. With a hole the bands' fillings are held, with few or no empty bands, so VASP's warnings of too few bands and of their order are expected. The energy is minimised until a step gains under 3 meV, or for at most 16 steps (twice, if those still gain over 30), in PBEsol from the ground state's orbitals, and then in each other functional from the last one's. That aims at the state which grows out of the ground state, though where the hole pulls an empty level down, electrons can drift into it. Charges are Bader's, from critic2, and count the hole's own. They're only a rough guide to a shift, since a hole makes its atom's basin swell, and the border between two atoms of one element moves easily. So a species' gain of Bader electrons overstates what the hole draws from the slab, most of all where its atom is bonded to the surface. A bond here is a distance within about 0.4 Å of the sum of two covalent radii.", "scale": "The calculation gives only differences, so each functional is made to match one measured line of each element, which no shift depends on: Hf 4f7/2 at 14.2 eV from the Fermi level in hafnium (as given by the X-Ray Data Booklet), with HSE06 made to match r²SCAN on HfCl4 gas instead; N 1s at 405.52 eV in NH3 gas (as given by Jana and Herbert, 2023); C 1s at 290.84 eV in CH4 gas (as given by Wang and Chong, 2025); In 3d5/2 at 443.9 eV from the Fermi level in indium (as given by the X-Ray Data Booklet), with HSE06 made to match r²SCAN on InMe3 gas instead; O 1s at 539.9 eV in H2O gas (as given by Ozaki et al., 2016). ", "known_errors": "Our lab check was on OH, water and small molecules on oxides, half of them on TiO₂. r²SCAN missed 14 measured shifts between two lines of one element in one sample by 0.30 eV on average, or 11% of their mean size (HSE06 by 0.31 eV and PBEsol by 0.29 eV), and by 1.1 at most, and had the right sign in 14 of the 14 of 0.2 eV or more. It missed 4 distances between lines of unlike elements by 0.34 eV on average, or 0.16% (HSE06 by 0.26 eV and PBEsol by 0.53 eV), and by 0.5 at most. That met our own marks. It had no case like this one, with such a species on this sort of substrate, so these values' errors may be larger. A transition metal's own line in a compound is less sure: r²SCAN missed 6 measured shifts of Ti, Cr, Fe and Co between gases by 0.45 eV on average, or 18% (HSE06 by 0.30 eV). The scale of Hf and In is set in a metallic crystal, and carries over to other materials less well. On such scales r²SCAN's binding energies of gases were off from measurements by -0.1 to +0.1 eV for Sn, -1.2 to -0.3 eV for Ti, -1.1 to -0.3 eV for Cr, +0.3 to +0.4 eV for Fe and +0.2 to +0.9 eV for Co (at most 0.3%), and no other element was tested. A distance between such a line and another element's has that error too, and shifts between like compounds should be surer. On the molecules by which we chose the PAW files, r²SCAN's shifts differed on average from those of all-electron PySCF, whose whole core relaxes, by 0.04 eV for Hf (2%; 3 molecules; 0.25 eV in the final-state part alone), 0.04 eV for N (1%; 8 molecules; 0.02 eV in the final-state part alone), 0.05 eV for C (1%; 10 molecules; 0.03 eV in the final-state part alone), 0.04 eV for In (2%; 3 molecules; 0.08 eV in the final-state part alone) and 0.03 eV for O (2%; 8 molecules; 0.05 eV in the final-state part alone). In tests on a few insulators and semiconductors, a line moved by 0.03 eV on average and 0.16 at most with the holes twice as far apart, at the same coverage (21 holes, in PBEsol); by 0.03 eV on average and 0.10 at most with a thicker slab (9 holes, in PBEsol); by 0.01 eV on average and 0.08 at most with a finer k-mesh (15 holes, in PBEsol); by 0.03 eV on average and 0.13 at most with a cutoff of 600 eV and exact projectors (9 holes, in r²SCAN). Between our thin slabs of one compound, the distance of the substrate's own lines from each other varies by up to about 0.4 eV (0.7 in SrTiO₃). No shift of a surface species from a free molecule was checked against measurements, and such a one also has the error of the face's vacuum level. The lines are for this coverage, and include the field of the species in the other cells. In three PBEsol tests outside metals, a quarter of the coverage moved a line by 0.14 to 0.37 eV, or 14 to 27% of the species' change to the vacuum level. A line also depends on its structure: bonds 0.02 Å shorter moved one molecule's Hf 4f by 0.22 eV.", "substrate": {"about": "Its own lines are of a hole on one atom near the clean slab's middle, which is only 4 Å under its outermost atoms, moved by their initial-state shifts to the mean of that element's atoms there.", "binding_energy_eV": {"In 3d5/2": {"r²SCAN": 449.37, "HSE06": 449.38, "PBEsol": 449.3}, "O 1s": {"r²SCAN": 534.94, "HSE06": 534.9, "PBEsol": 535.11}}, "standard_deviation_of_those_atoms'_levels_in_r²SCAN_eV": {"In": 0.1, "O": 0.14}, "electronic_permittivity_in_the_slab's_middle_in_r²SCAN": 4.5, "change_of_the_vacuum_level_from_the_clean_face's_in_r²SCAN_eV": -0.74}, "lines": [{"line": "Hf 4f7/2", "atom": "Hf1", "which_is": "Hf in Hf(NEtMe)4, bonded to 4 N, and to O of the surface", "atoms_like_it_with_itself": 1, "bond_lengths_ang": {"N": [2.01, 2.1, 2.2, 2.21], "surface O": [2.19]}, "height_over_the_clean_face's_outermost_heavy_atom_ang": 1.8, "binding_energy_eV": {"r²SCAN": 20.9, "HSE06": 20.87, "PBEsol": 20.6}, "shifts": [{"from": "free Hf(NEtMe)4's Hf bonded to 4 N", "eV": {"r²SCAN": 0.76, "HSE06": 0.75, "PBEsol": 0.74}, "initial-state_part_in_r²SCAN_eV": 1.74, "final-state_part_in_r²SCAN_eV": -0.98}], "in_r²SCAN": {"bader_charge_without_and_with_the_hole_e": [2.4, 2.38], "species'_gain_of_bader_electrons_with_the_hole": 0.24, "correction_for_the_hole's_images_already_included_eV": 2.1}}, {"line": "N 1s", "atom": "N2", "which_is": "N in Hf(NEtMe)4, bonded to 2 C and Hf, and to In of the surface", "atoms_like_it_with_itself": 2, "bond_lengths_ang": {"C": [1.47, 1.49], "Hf": [2.2], "surface In": [2.31]}, "height_over_the_clean_face's_outermost_heavy_atom_ang": 1.3, "binding_energy_eV": {"r²SCAN": 403.48, "HSE06": 403.55, "PBEsol": 403.65}, "shifts": [{"from": "free Hf(NEtMe)4's N bonded to 2 C and Hf", "eV": {"r²SCAN": 0.71, "HSE06": 0.72, "PBEsol": 0.7}, "initial-state_part_in_r²SCAN_eV": 1.87, "final-state_part_in_r²SCAN_eV": -1.16}], "in_r²SCAN": {"bader_charge_without_and_with_the_hole_e": [-1.26, -1.2], "species'_gain_of_bader_electrons_with_the_hole": 0.24, "range_of_the_like_atoms'_initial-state_shifts_from_this_one_eV": [0.0, 0.13], "correction_for_the_hole's_images_already_included_eV": 2.01}}, {"line": "C 1s", "atom": "C3", "which_is": "C in Hf(NEtMe)4, bonded to 3 H and N", "atoms_like_it_with_itself": 2, "bond_lengths_ang": {"H": [1.09, 1.1, 1.1], "N": [1.46]}, "height_over_the_clean_face's_outermost_heavy_atom_ang": 4.9, "binding_energy_eV": {"r²SCAN": 290.62, "HSE06": 290.6, "PBEsol": 290.64}, "shifts": [{"from": "free Hf(NEtMe)4's C bonded to 3 H and N (the mean of 4 such atoms, at 290.79 eV in r²SCAN, which lie from 290.73 to 290.92)", "eV": {"r²SCAN": -0.17, "HSE06": -0.21, "PBEsol": -0.12}, "initial-state_part_in_r²SCAN_eV": 0.59, "final-state_part_in_r²SCAN_eV": -0.76}], "in_r²SCAN": {"bader_charge_without_and_with_the_hole_e": [0.37, -0.74], "species'_gain_of_bader_electrons_with_the_hole": 0.16, "range_of_the_like_atoms'_initial-state_shifts_from_this_one_eV": [0.0, 0.26], "correction_for_the_hole's_images_already_included_eV": 2.35}}, {"line": "C 1s", "atom": "C4", "which_is": "C in Hf(NEtMe)4, bonded to 3 H and N", "atoms_like_it_with_itself": 2, "bond_lengths_ang": {"H": [1.09, 1.1, 1.1], "N": [1.46]}, "height_over_the_clean_face's_outermost_heavy_atom_ang": 1.5, "binding_energy_eV": {"r²SCAN": 290.97, "HSE06": 291.0, "PBEsol": 290.9}, "shifts": [{"from": "free Hf(NEtMe)4's C bonded to 3 H and N (the mean of 4 such atoms, at 290.79 eV in r²SCAN, which lie from 290.73 to 290.92)", "eV": {"r²SCAN": 0.19, "HSE06": 0.19, "PBEsol": 0.14}, "initial-state_part_in_r²SCAN_eV": 1.32, "final-state_part_in_r²SCAN_eV": -1.13}], "in_r²SCAN": {"bader_charge_without_and_with_the_hole_e": [0.36, -0.81], "species'_gain_of_bader_electrons_with_the_hole": 0.15, "range_of_the_like_atoms'_initial-state_shifts_from_this_one_eV": [0.0, 0.15], "correction_for_the_hole's_images_already_included_eV": 2.01}}, {"line": "N 1s", "atom": "N5", "which_is": "N in Hf(NEtMe)4, bonded to 2 C and Hf", "atoms_like_it_with_itself": 2, "bond_lengths_ang": {"C": [1.46, 1.46], "Hf": [2.1]}, "height_over_the_clean_face's_outermost_heavy_atom_ang": 3.7, "binding_energy_eV": {"r²SCAN": 402.71, "HSE06": 402.71, "PBEsol": 402.93}, "shifts": [{"from": "free Hf(NEtMe)4's N bonded to 2 C and Hf", "eV": {"r²SCAN": -0.03, "HSE06": -0.09, "PBEsol": 0.01}, "initial-state_part_in_r²SCAN_eV": 0.86, "final-state_part_in_r²SCAN_eV": -0.89}], "in_r²SCAN": {"bader_charge_without_and_with_the_hole_e": [-1.27, -1.19], "species'_gain_of_bader_electrons_with_the_hole": 0.19, "range_of_the_like_atoms'_initial-state_shifts_from_this_one_eV": [0.0, 0.17], "correction_for_the_hole's_images_already_included_eV": 2.24}}, {"line": "C 1s", "atom": "C6", "which_is": "C in Hf(NEtMe)4, bonded to 2 H, N and C", "atoms_like_it_with_itself": 3, "bond_lengths_ang": {"H": [1.09, 1.1], "N": [1.46], "C": [1.53]}, "height_over_the_clean_face's_outermost_heavy_atom_ang": 4.1, "binding_energy_eV": {"r²SCAN": 290.82, "HSE06": 290.83, "PBEsol": 290.87}, "shifts": [{"from": "free Hf(NEtMe)4's C bonded to 2 H, N and C", "eV": {"r²SCAN": 0.0, "HSE06": -0.02, "PBEsol": 0.04}, "initial-state_part_in_r²SCAN_eV": 0.87, "final-state_part_in_r²SCAN_eV": -0.87}], "in_r²SCAN": {"bader_charge_without_and_with_the_hole_e": [0.46, -0.71], "species'_gain_of_bader_electrons_with_the_hole": 0.16, "range_of_the_like_atoms'_initial-state_shifts_from_this_one_eV": [-0.13, 0.21], "correction_for_the_hole's_images_already_included_eV": 2.29}}, {"line": "C 1s", "atom": "C7", "which_is": "C in Hf(NEtMe)4, bonded to 2 H, N and C", "atoms_like_it_with_itself": 1, "bond_lengths_ang": {"H": [1.1, 1.1], "N": [1.48], "C": [1.52]}, "height_over_the_clean_face's_outermost_heavy_atom_ang": 1.7, "binding_energy_eV": {"r²SCAN": 291.15, "HSE06": 291.19, "PBEsol": 291.11}, "shifts": [{"from": "free Hf(NEtMe)4's C bonded to 2 H, N and C", "eV": {"r²SCAN": 0.32, "HSE06": 0.32, "PBEsol": 0.27}, "initial-state_part_in_r²SCAN_eV": 1.6, "final-state_part_in_r²SCAN_eV": -1.28}], "in_r²SCAN": {"bader_charge_without_and_with_the_hole_e": [0.24, -0.82], "species'_gain_of_bader_electrons_with_the_hole": 0.17, "correction_for_the_hole's_images_already_included_eV": 2.02}}, {"line": "C 1s", "atom": "C8", "which_is": "C in Hf(NEtMe)4, bonded to 3 H and C", "atoms_like_it_with_itself": 3, "bond_lengths_ang": {"H": [1.09, 1.09, 1.09], "C": [1.52]}, "height_over_the_clean_face's_outermost_heavy_atom_ang": 2.3, "binding_energy_eV": {"r²SCAN": 289.88, "HSE06": 289.88, "PBEsol": 289.87}, "shifts": [{"from": "free Hf(NEtMe)4's C bonded to 3 H and C", "eV": {"r²SCAN": -0.23, "HSE06": -0.23, "PBEsol": -0.23}, "initial-state_part_in_r²SCAN_eV": 0.85, "final-state_part_in_r²SCAN_eV": -1.08}], "in_r²SCAN": {"bader_charge_without_and_with_the_hole_e": [-0.03, -1.11], "species'_gain_of_bader_electrons_with_the_hole": 0.14, "range_of_the_like_atoms'_initial-state_shifts_from_this_one_eV": [-0.62, 0.06], "correction_for_the_hole's_images_already_included_eV": 2.08}}, {"line": "C 1s", "atom": "C9", "which_is": "C in Hf(NEtMe)4, bonded to 3 H and C", "atoms_like_it_with_itself": 1, "bond_lengths_ang": {"H": [1.09, 1.09, 1.09], "C": [1.52]}, "height_over_the_clean_face's_outermost_heavy_atom_ang": 1.5, "binding_energy_eV": {"r²SCAN": 290.46, "HSE06": 290.48, "PBEsol": 290.37}, "shifts": [{"from": "free Hf(NEtMe)4's C bonded to 3 H and C", "eV": {"r²SCAN": 0.35, "HSE06": 0.36, "PBEsol": 0.26}, "initial-state_part_in_r²SCAN_eV": 1.68, "final-state_part_in_r²SCAN_eV": -1.33}], "in_r²SCAN": {"bader_charge_without_and_with_the_hole_e": [-0.02, -1.14], "species'_gain_of_bader_electrons_with_the_hole": 0.14, "correction_for_the_hole's_images_already_included_eV": 1.99}}, {"line": "In 3d5/2", "atom": "In10", "which_is": "surface In bonded to 5 O, and to N of the species", "atoms_like_it_with_itself": 2, "bond_lengths_ang": {"O": [2.14, 2.18, 2.2, 2.2, 2.31], "species N": [2.31]}, "height_over_the_clean_face's_outermost_heavy_atom_ang": -0.9, "binding_energy_eV": {"r²SCAN": 449.46, "HSE06": 449.49, "PBEsol": 449.35}, "shifts": [{"from": "the substrate's own line", "eV": {"r²SCAN": 0.09, "HSE06": 0.1, "PBEsol": 0.06}, "initial-state_part_in_r²SCAN_eV": 0.11, "final-state_part_in_r²SCAN_eV": -0.02}], "in_r²SCAN": {"bader_charge_without_and_with_the_hole_e": [1.89, 2.29], "range_of_the_like_atoms'_initial-state_shifts_from_this_one_eV": [0.0, 0.07], "correction_for_the_hole's_images_already_included_eV": 1.86}}, {"line": "O 1s", "atom": "O11", "which_is": "surface O bonded to 3 In, and to Hf of the species", "atoms_like_it_with_itself": 1, "bond_lengths_ang": {"In": [2.18, 2.19, 2.25], "species Hf": [2.19]}, "height_over_the_clean_face's_outermost_heavy_atom_ang": -0.3, "binding_energy_eV": {"r²SCAN": 535.13, "HSE06": 535.09, "PBEsol": 535.29}, "shifts": [{"from": "the substrate's own line", "eV": {"r²SCAN": 0.19, "HSE06": 0.19, "PBEsol": 0.18}, "initial-state_part_in_r²SCAN_eV": 0.1, "final-state_part_in_r²SCAN_eV": 0.09}], "in_r²SCAN": {"bader_charge_without_and_with_the_hole_e": [-1.31, -0.83], "correction_for_the_hole's_images_already_included_eV": 1.9}}], "agreement_of_the_functionals": {"shifts_whose_sign_they_agree_on": 8, "shifts_whose_sign_they_disagree_on": 0, "other_shifts_within_0.1_eV_of_zero_in_one_or_more": 3, "their_mean_span": "0.05 eV, or 18% of the shifts' mean size"}, "clean_face's_top_atoms'_binding_energies_in_r²SCAN_eV": ["O bonded to 3 In, 0.0 Å deep: 534.11", "In bonded to 6 O, 0.8 Å deep: 448.85", "In bonded to 6 O, 1.1 Å deep: 449.18", "In bonded to 5 O, 0.9 Å deep: 449.55", "O bonded to 4 In, 1.8 Å deep: 534.76", "O bonded to 3 In, 0.4 Å deep: 534.51", "O bonded to 3 In, 0.5 Å deep: 534.94"], "structure": {"about": "In Å, with z along the outward normal. The atoms with lines are numbered, and the rest of the species and the slab's nearest atoms follow.", "cell_ang": [[14.324, 0.0, 0.0], [-7.162, 12.405, 0.0], [0.0, 0.0, 24.0]], "atoms": ["Hf1 0.00 0.00 0.00", "N2 -1.68 1.32 -0.52", "C3 -0.32 0.20 3.07", "C4 2.70 1.84 -0.31", "N5 0.21 0.88 1.89", "C6 0.72 2.18 2.30", "C7 2.69 -0.56 -0.05", "C8 -3.83 2.27 0.49", "C9 4.19 -0.69 -0.30", "In10 -1.79 0.69 -2.74", "O11 -0.11 -0.56 -2.12", "N 2.02 0.60 -0.68", "H 4.39 -0.73 -1.37", "H 4.75 0.13 0.13", "H 4.56 -1.62 0.14", "H 2.54 -0.51 1.04", "H 2.20 -1.49 -0.40", "H 2.11 2.70 -0.64", "H 2.86 1.92 0.77", "H 3.68 1.92 -0.79", "C 0.41 -4.19 1.05", "C 0.36 -2.76 1.58", "N -0.37 -1.84 0.72", "C -1.78 -2.13 0.63", "H 0.89 -4.22 0.08", "H -0.58 -4.64 0.97", "H 0.99 -4.82 1.74", "H -0.10 -2.76 2.58", "H 1.38 -2.39 1.71", "H -1.97 -3.11 0.19", "H -2.28 -1.42 -0.05", "H -2.28 -2.07 1.61", "C 1.89 2.14 3.27", "H 2.69 1.49 2.90", "H 1.59 1.76 4.25", "H 2.30 3.14 3.42", "H -0.09 2.77 2.77", "H 1.01 2.75 1.41", "H -0.93 -0.66 2.80", "H -0.95 0.88 3.66", "H 0.47 -0.16 3.75", "C -2.85 1.12 0.38", "C -1.13 2.68 -0.34", "H -4.63 1.99 1.19", "H -4.33 2.50 -0.46", "H -3.38 3.19 0.87", "H -3.37 0.23 0.03", "H -2.47 0.91 1.39", "H -1.15 2.98 0.70", "H -1.68 3.44 -0.92", "H -0.09 2.71 -0.68", "O -3.32 2.01 -3.43", "O -5.58 2.81 -2.20", "In 0.35 -2.55 -2.90", "O -1.61 0.37 -4.91", "O -3.54 -0.56 -2.27", "In 1.65 0.54 -2.97", "O 1.96 -3.50 -1.79", "O 5.12 -1.30 -3.47", "O 0.04 2.05 -3.14", "O -1.55 -3.24 -2.20", "In -8.71 0.76 -2.97", "O 3.53 1.46 -3.33", "In 3.69 -2.79 -2.81", "O -8.63 2.74 -2.28", "In -3.84 3.98 -2.79", "In 0.13 4.14 -3.13", "O 2.19 -1.46 -3.60", "In -10.33 3.59 -3.16", "In -5.13 0.81 -2.69", "O -1.95 4.56 -3.64", "O 0.10 -6.44 -1.79", "In 1.88 -5.51 -2.59", "In -3.51 -2.64 -2.68", "O -6.94 -0.23 -2.26"]}, "run_times": ["the ground state of a slab in VASP, in PBEsol and then r²SCAN and then HSE06, with its answer to a field (169 atoms): 5,770 s on 16 vCPUs (Intel Xeon).", "a core hole of a slab in VASP, in PBEsol and then r²SCAN and then HSE06, 11 runs (169 atoms): 2,957 to 5,906 s each on 16 vCPUs (AMD EPYC, Intel Xeon)."]}